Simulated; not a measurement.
{"material": "amorphous Si₅₆Ta₄₄ oxide", "family": "silicate, aluminate and oxynitride glasses", "design": {"Al": 0, "Mg": 0, "Sr": 0, "La": 0, "Y": 0, "Sc": 0, "Ta": 44, "Ti": 0, "nitrogen": 0}, "nominal_atomic_percent": {"Si": 17.39, "Ta": 13.66, "O": 68.94}, "method": "A learned potential (a NEP fitted to r²SCAN) cooled 16 melts of about 398 atoms from 3716 K at 7 K/ps in LAMMPS. Anions were kept from pairing in the melts, and any percentage of N in the name is of the anions. The densities and neighbours are the potential's, at 300 K, over the 16 that stayed amorphous. The mean coordination counts the anions around a cation, which lie within 2.1 Å of Si and 2.6 Å of Ta. The neighbours are counted in the same way. The rest are means over small cells, which the potential quenched faster. r²SCAN in the DFT code relaxed the atoms without spin, in a cell whose volume the potential had set, and HSE06 was run on the result. A gap lies between a cell's highest filled and lowest empty levels at Γ, so tail and defect states count. The formation energy is from the elements' crystals and O₂ and N₂ molecules, with no correction. The quench is many orders of magnitude faster than any real melt's, and the glass has no hydrogen or pores, so a deposited film may be denser or lighter. This composition may crystallise or unmix when it is really melted.", "check_against_measurements": {"summary": "This method's density was compared with 56 measurements on bulk silicate, aluminate and oxynitride glasses, of which 23 were new after the potential's last refit. It was 4% low on average and 11% low at worst, in the only glass with Ta, and a change between two glasses was off by 3.7% (root mean square). Only one glass had Ti, and every one with nitrogen also had Mg, Sr, Sc, Y or La. The number density is the same quantity over the known mean mass, so it has the same errors. No deposited film was compared, and nor was any gap, formation energy or coordination number.", "properties": {"density": {"bar": "met", "least_change_taken_as_resolved": "8%"}, "number density": {"bar": "met", "least_change_taken_as_resolved": "8%"}}}, "density_g_per_cm3": {"mean": 4.252, "standard_error": 0.027}, "atoms_per_nm3": {"mean": 63.019, "standard_error": 0.402}, "mean_coordination": {"mean": 4.528, "standard_error": 0.006}, "formation_energy_ev_per_atom": {"mean": -2.92, "standard_error": 0.004}, "r2scan_gap_ev": {"mean": 4.185, "standard_error": 0.089}, "hse06_gap_ev": {"mean": 5.3, "standard_error": 0.096}, "each_glass_density_g_per_cm3": [4.022, 4.151, 4.262, 4.253, 4.313, 4.435, 4.29, 4.36, 4.356, 4.366, 4.255, 4.1, 4.219, 4.282, 4.177, 4.192], "neighbours": {"Si": {"O": {"number": 4.001, "distance_angstrom": 1.625}}, "Ta": {"O": {"number": 5.2, "distance_angstrom": 1.953}}}, "small_cells": {"asked": 6, "relaxed": 6, "with_hse06": 6, "whose_relaxation_ended_early": 0, "with_crystalline_order": 0}, "run_times": ["a learned potential's quench at 7 K/ps in LAMMPS, 4 melts to a run, 4 runs (396 to 403 atoms): 2,797 to 3,153 s each on 4 vCPUs (AMD EPYC).", "a learned potential's quench of 6 small cells in LAMMPS (77 atoms): 204 s on 4 vCPUs (AMD EPYC).", "r²SCAN relaxation, 6 runs (77 to 84 atoms): 29 to 90 s each on 16 vCPUs (AMD EPYC, Intel Xeon).", "r²SCAN single point, 6 runs (77 to 84 atoms): 6 to 15 s each on 16 vCPUs (Intel Xeon).", "HSE06 single point, 6 runs (77 to 84 atoms): 13 to 39 s each on 16 vCPUs (AMD EPYC, Intel Xeon)."]}